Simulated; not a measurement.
{"formula": "Sr2SiS4", "space_group": "P2_1/m", "property": "relaxed structure and formation energy", "method": {"name": "r²SCAN", "program": "dft", "known_error": "On compounds other than oxides and halides in our tests, it missed measured formation enthalpies by 0.06 eV per atom and volumes by 1.6% on average. Its competing phases and elements may have used any of our builds. Put on one zero, their energies agreed within 0.13 meV per atom in nine of ten, but about one magnetic run in fifty ended in another state."}, "notes": ["A learned potential took the relaxation's first steps, and DFT finished it. No distortion of lower symmetry was looked for, except any that an order of spins or orbitals brings, so the crystal may be unstable against one.", "The hull is built from a list of measured and predicted phases of these elements, in the same method. Most of those were relaxed by a learned potential and then loosely by DFT, which in a few left the potential's cell as it was.", "A label such as Sr1 counts that element's sites, in the structure's order.", "The gap in r²SCAN is typically 20 to 30% too narrow, by our tests."], "structure": {"cell": {"a": 6.602, "b": 6.659, "c": 8.261, "beta": 108.25}, "sites": [["Sr", "2e", 0.216, 0.25, 0.0482], ["Sr", "2e", 0.2751, 0.25, 0.5707], ["Si", "2e", 0.7788, 0.25, 0.2033], ["S", "2e", 0.5827, 0.25, 0.3644], ["S", "2e", 0.6134, 0.25, 0.9382], ["S", "4f", 0.0101, 0.5016, 0.737]], "relaxed_in": "r²SCAN", "before_relaxation": {"source": "a calculated one from the Materials Project", "space_group": "P2_1/m", "cell": {"a": 6.609, "b": 6.66, "c": 8.262, "beta": 108.22}, "sites": [["Sr", "2e", 0.2163, 0.25, 0.0482], ["Sr", "2e", 0.2752, 0.25, 0.5707], ["Si", "2e", 0.7787, 0.25, 0.2032], ["S", "2e", 0.5831, 0.25, 0.3643], ["S", "2e", 0.6135, 0.25, 0.9384], ["S", "4f", 0.0104, 0.502, 0.7372]]}}, "values": {"formation_energy_eV_per_atom": -1.819, "energy_above_hull_meV_per_atom": 0, "cohesive_energy_eV_per_atom": 4.69, "band_gap_eV": 3.4, "gap_is_direct": false, "least_direct_gap_eV": 3.58, "density_g_per_cm3": 3.19, "volume_Å3_per_atom": 24.63, "magnetic_order": "none", "dimensions_of_bonding": 3, "is_polar": false, "nearest_neighbours_Å": {"Si–S": 2.12, "Sr–S": 2.95}, "neighbours": {"Sr1": "8 S (6 at 2.95 to 3.13 and 2 at 3.51 Å) and 2 Si at 3.51 and 3.53 Å [1 more S at 3.79 Å]", "Sr2": "8 S at 3.03 to 3.46 Å", "Si": "4 S (3 at 2.12 and 1 at 2.13 Å) [SiS₄ tetrahedron, angles 103 to 115°]", "S1": "1 Si at 2.13 Å and 4 Sr (1 at 2.95, 1 at 3.03 and 2 at 3.46 Å)", "S2": "1 Si at 2.12 Å and 4 Sr (1 at 3.03, 1 at 3.16 and 2 at 3.51 Å)", "S3": "1 Si at 2.12 Å and 4 Sr at 3.01 to 3.13 Å"}, "lowest_mixture_of_other_formulas": [{"formula": "SrSi2S5", "space_group": "I-42d", "share_of_atoms": 0.571, "formation_energy_eV_per_atom": -1.229, "structure_is_from": "our own calculations"}, {"formula": "SrS", "space_group": "Fm-3m", "share_of_atoms": 0.429, "formation_energy_eV_per_atom": -2.464, "structure_is_from": "the Materials Project"}], "energy_above_that_mixture_meV_per_atom": -61}, "measured": ["The measured optical gap is about 4.35 eV, the onset of absorption, at an unstated temperature, by diffuse reflectance, on a powder, taken here to be of the form with space group P2_1/m (Parmentier et al., Materials, 2013).", "Measured: band gap 4.35 eV (monoclinic P21/m, powder, diffuse reflectance).", "Measured: density 3.18 g/cm³ (monoclinic, direct density measurement).", "Measured: density 3.23 g/cm³ (monoclinic, X-ray density)."], "notes_on_the_results": {"notes": ["Through its 8 S, Sr1 shares faces with 2 Sr, edges with 6 Sr and 4 Si, and corners with 6 Sr. Through its 8 S, Sr2 shares faces with 2 Sr, edges with 6 Sr and 3 Si, and corners with 6 Sr and 2 Si. Through its 4 S, Si shares edges with 7 Sr, and corners with 2 Sr.", "The formation energy is relative to fcc Sr (ferromagnetic in r²SCAN, unlike the real metal; the moments lower that metal by about 8 meV per Sr atom), diamond Si and orthorhombic S₈.", "Learned potentials relaxed some other structures of this formula and put them higher, and DFT didn't calculate them, so one may still be lower. The nearest are in space groups Ama2 and Pnma, and are estimated to lie about 25 and 25 meV per atom higher.", "The relaxed crystal is itself among the listed phases, one from the Materials Project, and the Materials Project or the COD lists a sample in its space group.", "No moments survive from a start with parallel spins.", "The band gap is indirect, from Γ to the zone-boundary point k = (0.5, 0, 0). The least direct gap lies at the zone-boundary point k = (0.5, 0, 0). Here k is in the reciprocal axes of the conventional cell."]}, "run_times": {"relaxation_and_ground_state": ["r²SCAN single point, 2 runs (14 atoms): 9 s (24 k-points, spin-polarised) and 19 s (120 k-points) on 4 vCPUs (Intel Xeon).", "r²SCAN relaxation (14 atoms, 24 k-points, 5 steps): 10 s on 4 vCPUs (AMD EPYC 9R45).", "r²SCAN single point with band energies, 3 runs (14 atoms, 24 k-points): from 7 s (bands at 21 k-points) to 25 s (bands at 76 k-points) on 4 vCPUs, summing to 42 s.", "Together these used 5.3 vCPU-minutes."]}}